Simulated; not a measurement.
{"formula": "C15H15NO6S", "space_group": "P-1", "property": "effective masses", "method": {"name": "r²SCAN+rVV10 without spin–orbit coupling or phonons, as the bare bands' conductivity masses, averaged over each edge's carriers at 300 K", "program": "The DFT code and BoltzTraP2 26.3.1"}, "notes": ["A carrier's mass is the harmonic mean over directions.", "The distance to the next band is the least at one k-point, among the states within 0.1 eV of the edge.", "A density-of-states mass gives the effective density of states at 300 K, and can lie under the conductivity mass where a band isn't parabolic.", "Values are capped at 50 mₑ. A heavier mass is only rough, and the interpolation's noise can make it far too light.", "Coordinates of k are in the reciprocal axes of the conventional cell.", "The remaining notes are on the crystal's structure and ground state.", "In a crystal of molecules, the gap in r²SCAN+rVV10 was typically 35 to 45% narrower than by G₀W₀ in our tests."], "structure": {"cell": {"a": 7.616, "b": 9.731, "c": 11.293, "alpha": 67.11, "beta": 74.31, "gamma": 74.65}, "sites": [["C", "2i", 0.0112, 0.0313, 0.1588], ["C", "2i", 0.0196, 0.7946, 0.5993], ["C", "2i", 0.0453, 0.1631, 0.2838], ["C", "2i", 0.1261, 0.6786, 0.3688], ["C", "2i", 0.1745, 0.822, 0.5078], ["C", "2i", 0.238, 0.4843, 0.9323], ["C", "2i", 0.2339, 0.7632, 0.3986], ["C", "2i", 0.2626, 0.5924, 0.9752], ["C", "2i", 0.33, 0.4826, 0.8084], ["C", "2i", 0.3787, 0.6968, 0.8971], ["C", "2i", 0.4019, 0.8142, 0.9434], ["C", "2i", 0.4009, 0.8013, 0.3374], ["C", "2i", 0.4486, 0.5843, 0.7281], ["C", "2i", 0.4545, 0.8861, 0.4017], ["C", "2i", 0.4724, 0.6899, 0.7736], ["H", "2i", -0.0062, 0.1324, 0.0728], ["H", "2i", -0.0172, 0.7372, 0.3664], ["H", "2i", 0.0664, 0.2711, 0.4108], ["H", "2i", 0.0735, 0.0483, 0.8301], ["H", "2i", 0.1241, 0.5663, 0.4439], ["H", "2i", 0.1577, 0.9799, 0.1508], ["H", "2i", 0.1504, 0.402, 0.9941], ["H", "2i", 0.1892, 0.5956, 0.0711], ["H", "2i", 0.188, 0.6641, 0.2744], ["H", "2i", 0.3083, 0.9486, 0.5657], ["H", "2i", 0.3108, 0.81, 0.0371], ["H", "2i", 0.372, 0.9276, 0.872], ["H", "2i", 0.4362, 0.2302, 0.2869], ["H", "2i", 0.455, 0.2021, 0.046], ["H", "2i", 0.518, 0.5815, 0.6313], ["O", "2i", 0.0518, 0.9288, 0.7243], ["O", "2i", 0.1504, 0.2734, 0.841], ["O", "2i", 0.1775, 0.2069, 0.2006], ["O", "2i", 0.2969, 0.4138, 0.6141], ["O", "2i", 0.4004, 0.0666, 0.6271], ["O", "2i", 0.4896, 0.2247, 0.7718], ["N", "2i", 0.3077, 0.8987, 0.5014], ["S", "2i", 0.2956, 0.3504, 0.7522]], "relaxed_in": "r²SCAN+rVV10", "starting_structure": "a measured one from the Crystallography Open Database"}, "values": {"electron_mass_mₑ": 9.4, "electron_masses_by_direction_mₑ": {"at 6° from a": 4.2, "at 19° from the normal to the ac plane": 16, "at 3° from the normal to the ab plane": "over 50"}, "electron_density_of_states_mass_mₑ": 6.2, "effective_density_of_conduction_states_at_300_K_per_cm3": 3.9e+20, "conduction_bottom_at": "zone-boundary point k = (0, 0.5, 0.5)", "distance_to_the_next_conduction_band_eV": 0.13, "hole_mass_mₑ": 5.5, "hole_masses_by_direction_mₑ": {"at 14° from c": 3.4, "at 13° from the normal to the ac plane": 4.6, "at 9° from a": 27}, "hole_density_of_states_mass_mₑ": 6.3, "effective_density_of_valence_states_at_300_K_per_cm3": 3.9e+20, "valence_top_at": "Γ", "distance_to_the_next_valence_band_eV": 0.02}, "ground_state": {"method": "r²SCAN+rVV10", "program": "dft", "energy_above_hull_meV_per_atom": 240, "magnetic_order": "none"}, "notes_on_the_results": {"notes": ["Electrons, whose edge lies at the zone-boundary point k = (0, 0.5, 0.5): 4.19 mₑ at 6° from a, 15.5 at 19° from the normal to the ac plane and 56 at 3° from the normal to the ab plane, with a harmonic mean of 9.35. Their density-of-states mass, with all bands and valleys, is 6.22 mₑ. At the edge's own wavevector, the next band lies 0.24 eV higher. Among the states within 0.1 eV of the edge, that vertical distance falls to about 0.13 eV."], "on_the_method": {"known_error": "We have no test on crystals of molecules or on bands as narrow as its electrons' and holes', whose masses depend strongly on the functional, and whose real carriers often hop as small polarons."}}, "run_times": {"this_property": ["r²SCAN+rVV10 single point with band energies, 6 runs (76 atoms, 12 k-points): from 19 s (bands at 14 k-points) to 2.2 min (bands at 320 k-points) on 16 vCPUs (Intel Xeon), summing to 7.6 min.", "BoltzTraP2, band interpolation and Boltzmann transport (76 atoms, 7 bands, 325 irreducible k-points): 9 s on 4 vCPUs (AMD EPYC).", "Together these used 2.0 vCPU-hours."]}}